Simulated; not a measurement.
{"formula": "C8H8Cl2N2", "space_group": "P2_1/c", "property": "effective masses", "method": {"name": "r²SCAN+rVV10 without spin–orbit coupling or phonons, as the bare bands' conductivity masses, averaged over each edge's carriers at 300 K", "program": "The DFT code and BoltzTraP2 26.3.1"}, "notes": ["A carrier's mass is the harmonic mean over directions.", "The distance to the next band is the least at one k-point, among the states within 0.1 eV of the edge.", "Values are capped at 50 mₑ. A heavier mass is only rough, and the interpolation's noise can make it far too light.", "Coordinates of k are in the reciprocal axes of the conventional cell.", "The remaining notes are on the crystal's structure and ground state.", "In a crystal of molecules, the gap in r²SCAN+rVV10 was typically 35 to 45% narrower than by G₀W₀ in our tests."], "values": {"electron_mass_mₑ": 6.6, "electron_masses_by_direction_mₑ": {"along b": 4.5, "at 22° from [101]": 4.7, "at 16° from [10−1]": 41}, "electron_density_of_states_mass_mₑ": 6.1, "effective_density_of_conduction_states_at_300_K_per_cm3": 3.8e+20, "conduction_bottom_at": "zone-boundary point k = (0.5, 0, 0)", "distance_to_the_next_conduction_band_eV": 0.0, "hole_mass_mₑ": 11, "hole_masses_by_direction_mₑ": {"at 2° from a": 4.7, "along b": 22, "at 2° from the normal to the ab plane": "over 50"}, "hole_density_of_states_mass_mₑ": 14, "effective_density_of_valence_states_at_300_K_per_cm3": 1.3e+21, "valence_top_at": "near k = (0, 0.33, 0)", "distance_to_the_next_valence_band_eV": 0.0}, "structure": {"cell": {"a": 6.918, "b": 9.36, "c": 13.922, "beta": 103.92}, "sites": [["C", "4e", 0.1676, 0.1728, 0.1353], ["C", "4e", 0.2061, 0.1912, 0.5901], ["C", "4e", 0.241, 0.0296, 0.4804], ["C", "4e", 0.2461, 0.5457, 0.8951], ["C", "4e", 0.2717, 0.5376, 0.0732], ["C", "4e", 0.2855, 0.6906, 0.9065], ["C", "4e", 0.3134, 0.683, 0.0845], ["C", "4e", 0.3205, 0.7423, 0.4994], ["H", "4e", 0.0519, 0.1107, 0.0864], ["H", "4e", 0.1271, 0.1933, 0.2049], ["H", "4e", 0.1817, 0.2525, 0.4418], ["H", "4e", 0.218, 0.495, 0.8232], ["H", "4e", 0.2414, 0.0579, 0.7124], ["H", "4e", 0.2883, 0.755, 0.8423], ["H", "4e", 0.338, 0.7355, 0.1557], ["H", "4e", 0.3525, 0.6289, 0.504], ["N", "4e", 0.2018, 0.1713, 0.495], ["N", "4e", 0.2494, 0.0679, 0.6391], ["Cl", "4e", 0.1571, 0.0903, 0.8426], ["Cl", "4e", 0.3893, 0.0634, 0.1613]], "relaxed_in": "r²SCAN+rVV10", "starting_structure": "a measured one from the Crystallography Open Database"}, "ground_state": {"method": "r²SCAN+rVV10", "program": "dft", "energy_above_hull_meV_per_atom": 248, "magnetic_order": "none"}, "notes_on_the_results": {"notes": ["Holes, whose edge lies at a point near k = (0, 0.33, 0): 4.66 mₑ at 2° from a, 22.2 along b and 75 at 2° from the normal to the ab plane, with a harmonic mean of 11.0. Their density-of-states mass, with all bands and valleys, is 13.9 mₑ. At the edge's own wavevector, the next band lies 0.02 eV lower. Among the states within 0.1 eV of the edge, that vertical distance falls to zero.", "The remaining notes are on the crystal's structure and ground state.", "Its volume ends 6% smaller than in the measured structure from which it began. The calculation leaves out thermal and zero-point expansion."], "on_the_method": {"known_error": "We have no test on crystals of molecules or on bands as narrow as its electrons' and holes', whose masses depend strongly on the functional, and whose real carriers often hop as small polarons."}}, "run_times": {"this_property": ["r²SCAN+rVV10 single point with band energies, 6 runs (80 atoms, 12 k-points): from 7 s (bands at 2 k-points) to 2.0 min (bands at 320 k-points) on 16 vCPUs, summing to 4.8 min.", "BoltzTraP2, band interpolation and Boltzmann transport (80 atoms, 16 bands, 323 irreducible k-points): 5 s on 4 vCPUs (AMD EPYC).", "Together these used 78 vCPU-minutes."]}}